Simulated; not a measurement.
{"title": "N in place of C, by its depth in diamond(001)-2×1", "sort": "surface segregation", "process": "epitaxy on diamond from the vapour, or its doping, pretreatment or contamination", "equation": "N (deep) + C (shallow) → N (shallow) + C (deep)", "surface": "diamond(001)-2×1: rows of dimers, eight to a cell. It is clean.", "series": [{"series": "surface segregation, as the crystal changes (dopant: N; face: (001)-2×1; cover: none)", "what_changes": "the crystal", "here": "diamond"}, {"series": "surface segregation, as the cover changes (dopant: N; crystal: diamond; face: (001)-2×1)", "what_changes": "the cover", "here": "none"}, {"series": "surface segregation, as the dopant changes (crystal: diamond; face: (001)-2×1; cover: none)", "what_changes": "the dopant", "here": "N"}], "method": {"slab": "The slab has 14 atomic layers, and was built at the bulk's r²SCAN+rVV10 lattice constants. Its lowest two layers are held, as is the underside's ending of H on dimers. The top's reconstruction and cover were chosen, and weren't tested against others. The dopant was relaxed from the lattice's sites, and from those with four neighbours in the lattice also with one bond stretched. No other form, such as an interstitial, was searched for. For this record DFT relaxed all but the 48 held atoms of the slab's 240 (C₂₂₃H₁₆N), in a periodic cell of 10.06 by 10.06 Å at 90° (1.01 nm²) that is 25 Å high.", "dft": "Plane-wave PAW DFT in our DFT code, with a cutoff of 510 eV (around which the plane waves fade out), a 2×2 mesh of k-points shifted from Γ by 0.5 and 0.5 of a step, Gaussian smearing of 0.02 eV and a dipole correction. Structures were converged on r²SCAN+rVV10's own forces, to 0.03 eV/Å unless a doubt says otherwise, by our optimiser, in which a learned potential only chooses the next point. Each energy is then a single point with a search for lower electronic states, magnetic ones included. The values in HSE06-D3(BJ), rev-vdW-DF2, RPBE and ωB97M-V are such single points on r²SCAN+rVV10's structures, and not those methods' own minima or saddles. RPBE has no dispersion term, so can put a state that dispersion binds, as it does a large adsorbed molecule, far too high.", "search": "Each slab was relaxed by DFT from the built lattice, with no search for rebuilt forms, so a lower form may exist.", "warnings": "The optimiser's points go through the program's interface for dynamics, which can warn of a trajectory's energy whenever the search jumps to an unrelated structure. A real change of electronic state at a given structure shows against its single point, and is then listed as a doubt."}, "known_errors": ["This sort of step missed our check against measurements. Against 6 measured segregation enthalpies on Si(001) and Ge(001), r²SCAN+rVV10 was off by 0.29 eV on average (53% of their mean size), and too low in 4. On the same structures the error was 0.30 eV (53%) in HSE06-D3(BJ), 0.26 eV (47%) in rev-vdW-DF2, 0.28 eV (51%) in RPBE. Of 9 differences over 0.3 eV between those cases, r²SCAN+rVV10 had the right sign in 8, and was off by 0.39 eV (72%) on average. The references are all one laboratory's, from growth that may not have reached equilibrium, and no compound was checked.", "On our structures, mostly of non-metals, VASP's single points repeated 133 of r²SCAN+rVV10's barriers to 0.008 eV on average (1% of their mean size), and 159 reaction energies to 0.012 eV (1%). A finer k-mesh moved such values by under 0.01 eV on average (under 1%), and by 0.17 eV at most.", "Segregation energies can depend more on the k-mesh than that average, where the dopant gives a carrier. A dopant can also give its carrier to the surface's own states, and its energy then needn't have levelled off by the deep reference's layer.", "Energies are electronic ones, extrapolated to no smearing, with no zero-point, thermal or entropy terms and no spin–orbit coupling. They hold for this slab and coverage, and the slab's size wasn't varied for this case."], "doubts": ["Some of these results are doubtful; see the notes after them."], "values": [{"quantity": "segregation energy to the top atomic layer"}, {"quantity": "segregation energy to the second atomic layer"}, {"quantity": "segregation energy to the third atomic layer (between the dimer rows)"}, {"quantity": "segregation energy to the third atomic layer (under a dimer row)"}, {"quantity": "segregation energy to the fourth atomic layer (between the dimer rows)"}, {"quantity": "segregation energy to the fourth atomic layer (under a dimer row)"}, {"quantity": "segregation energy to the sixth atomic layer"}], "notes": ["HSE06-D3(BJ)'s values are less sure, since the program warned of the state “N in the fourth atomic layer (between the dimer rows)”, the state “N in the sixth atomic layer” and the state “N in the ninth atomic layer” (changed order, gap may close, unconfirmed state, density in vacuum).", "In HSE06-D3(BJ) the total moment of the state “N in the ninth atomic layer” doesn't fit the number of electrons, since levels are partly filled over the k-points. A state with a gap may lie lower in that method.", "rev-vdW-DF2's values are less sure, since the program warned of the state “N in the second atomic layer”, the state “N in the third atomic layer (under a dimer row)”, the state “N in the fourth atomic layer (under a dimer row)” and the state “N in the ninth atomic layer” (unconfirmed state, density in vacuum).", "In rev-vdW-DF2 the atoms' moments differ much from r²SCAN+rVV10's in the state “N in the top atomic layer”, the state “N in the second atomic layer”, the state “N in the third atomic layer (between the dimer rows)”, the state “N in the third atomic layer (under a dimer row)”, the state “N in the fourth atomic layer (under a dimer row)”, the state “N in the sixth atomic layer” and the state “N in the ninth atomic layer”.", "RPBE's values are less sure, since the program warned of the state “N in the second atomic layer”, the state “N in the third atomic layer (under a dimer row)”, the state “N in the fourth atomic layer (under a dimer row)” and the state “N in the ninth atomic layer” (unconfirmed state, density in vacuum).", "In RPBE the atoms' moments differ much from r²SCAN+rVV10's in the state “N in the top atomic layer”, the state “N in the second atomic layer”, the state “N in the third atomic layer (between the dimer rows)”, the state “N in the third atomic layer (under a dimer row)”, the state “N in the fourth atomic layer (under a dimer row)”, the state “N in the sixth atomic layer” and the state “N in the ninth atomic layer”.", "In ωB97M-V the atoms' moments differ much from r²SCAN+rVV10's in the state “N in the top atomic layer” and the state “N in the third atomic layer (under a dimer row)”."], "states": {"about": "All of these are r²SCAN+rVV10's, unless a key names another method. An atom's number is its place in the cell, and a bonded neighbour is any atom within about 1.3 times the sum of the covalent radii, which at a saddle can be a mere contact. Atoms' moments are Hirshfeld's. A slab's gap and edges are those of the whole thin slab at its k-points, surface states and underside included, so they aren't the material's own. Those points omit Γ, so they can overstate even the slab's gap, and serve only to compare states. The dipole is the whole cell's, and is positive where its positive end is on top.", "each": [{"state": "N in the top atomic layer", "formula": "C₂₂₃H₁₆N", "forms_relaxed_by_dft": 1, "bonded_neighbours_Å": {"N6": "C7 1.50, C26 1.50, C22 1.50"}, "bader_charges_e": {"N6": -0.88}, "moments_muB": {"cell": 1.0, "C7": 0.63, "C16": 0.3, "C13": -0.3, "C1": -0.28}, "gap_eV": {"r²SCAN+rVV10": 1.93, "HSE06-D3(BJ)": 2.68}, "band_edges_from_the_vacuum_eV": {"r²SCAN+rVV10": {"highest_filled": -6.06, "lowest_empty": -4.12}, "HSE06-D3(BJ)": {"highest_filled": -6.48, "lowest_empty": -3.8}}, "dipole_e_Å": -1.42, "positions_Å": "N6 4.25 3.77 18.40; C7 5.75 3.77 18.35; C22 3.88 2.55 17.62; C26 3.88 5.00 17.62"}, {"state": "N in the second atomic layer", "formula": "C₂₂₃H₁₆N", "forms_relaxed_by_dft": 2, "bonded_neighbours_Å": {"N22": "C2 1.52, C6 1.53, C39 1.54, C38 1.59"}, "bader_charges_e": {"N22": -0.88}, "moments_muB": {"cell": 1.0, "C1": -0.28, "C4": 0.28, "C8": -0.28, "C5": 0.28}, "gap_eV": {"r²SCAN+rVV10": 0.34, "HSE06-D3(BJ)": 0.78}, "band_edges_from_the_vacuum_eV": {"r²SCAN+rVV10": {"highest_filled": -4.91, "lowest_empty": -4.57}, "HSE06-D3(BJ)": {"highest_filled": -5.04, "lowest_empty": -4.26}}, "dipole_e_Å": -1.59, "positions_Å": "C2 4.31 1.26 18.35; C6 4.30 3.77 18.38; N22 3.89 2.52 17.61; C38 2.52 2.52 16.82; C39 5.04 2.52 16.59"}, {"state": "N in the third atomic layer (between the dimer rows)", "formula": "C₂₂₃H₁₆N", "forms_relaxed_by_dft": 2, "bonded_neighbours_Å": {"N38": "C54 1.58, C50 1.58, C22 1.59, C21 1.60"}, "bader_charges_e": {"N38": -0.82}, "moments_muB": {"cell": 1.0, "C15": 0.23, "C10": 0.22, "C12": 0.22, "C13": 0.21}, "gap_eV": {"r²SCAN+rVV10": 0.06, "HSE06-D3(BJ)": 0.18}, "band_edges_from_the_vacuum_eV": {"HSE06-D3(BJ)": {"highest_filled": -4.56, "lowest_empty": -4.38}}, "dipole_e_Å": -1.73, "positions_Å": "C21 1.14 2.51 17.64; C22 3.89 2.52 17.64; N38 2.52 2.52 16.83; C50 2.52 1.24 15.89; C54 2.52 3.79 15.89"}, {"state": "N in the third atomic layer (under a dimer row)", "formula": "C₂₂₃H₁₆N", "forms_relaxed_by_dft": 2, "bonded_neighbours_Å": {"N39": "C55 1.44, C51 1.44, C23 1.52"}, "bader_charges_e": {"N39": -1.05}, "moments_muB": {"cell": 1.0, "C3": 0.41, "C7": 0.41, "C1": 0.29, "C9": -0.29}, "gap_eV": {"r²SCAN+rVV10": 1.31, "HSE06-D3(BJ)": 2.0}, "band_edges_from_the_vacuum_eV": {"r²SCAN+rVV10": {"highest_filled": -5.57, "lowest_empty": -4.27}, "HSE06-D3(BJ)": {"highest_filled": -6.0, "lowest_empty": -4.0}}, "dipole_e_Å": -1.38, "positions_Å": "C23 6.16 2.52 17.59; N39 5.15 2.52 16.45; C51 5.06 1.28 15.72; C55 5.06 3.75 15.72"}, {"state": "N in the fourth atomic layer (between the dimer rows)", "formula": "C₂₂₃H₁₆N", "forms_relaxed_by_dft": 2, "bonded_neighbours_Å": {"N54": "C70 1.59, C69 1.59, C38 1.60, C42 1.60"}, "bader_charges_e": {"N54": -0.82}, "moments_muB": {"cell": 1.0, "C14": 0.21, "C16": 0.19, "C3": 0.18, "C11": 0.18}, "gap_eV": {"r²SCAN+rVV10": 0.06, "HSE06-D3(BJ)": 0.16}, "band_edges_from_the_vacuum_eV": {"HSE06-D3(BJ)": {"highest_filled": -4.52, "lowest_empty": -4.35}}, "dipole_e_Å": -1.85, "positions_Å": "C38 2.51 2.49 16.86; C42 2.51 5.05 16.86; N54 2.52 3.77 15.89; C69 1.26 3.77 14.91; C70 3.77 3.77 14.91"}, {"state": "N in the fourth atomic layer (under a dimer row)", "formula": "C₂₂₃H₁₆N", "forms_relaxed_by_dft": 2, "bonded_neighbours_Å": {"N55": "C71 1.52, C70 1.52, C43 1.55, C39 1.55"}, "bader_charges_e": {"N55": -0.95}, "moments_muB": {"cell": 1.0, "C1": 0.28, "C4": -0.28, "C8": 0.28, "C5": -0.28}, "gap_eV": {"r²SCAN+rVV10": 0.25, "HSE06-D3(BJ)": 0.56}, "band_edges_from_the_vacuum_eV": {"r²SCAN+rVV10": {"highest_filled": -4.66, "lowest_empty": -4.4}, "HSE06-D3(BJ)": {"highest_filled": -4.66, "lowest_empty": -4.1}}, "dipole_e_Å": -1.81, "positions_Å": "C39 5.03 2.49 16.61; C43 5.03 5.06 16.61; N55 5.03 3.77 15.74; C70 3.75 3.77 14.93; C71 6.31 3.77 14.93"}, {"state": "N in the sixth atomic layer", "formula": "C₂₂₃H₁₆N", "forms_relaxed_by_dft": 2, "bonded_neighbours_Å": {"N86": "C102 1.53, C70 1.56, C66 1.56, C103 1.57"}, "bader_charges_e": {"N86": -0.89}, "moments_muB": {"cell": 1.0, "C1": 0.25, "C9": 0.25, "C16": 0.25, "C8": 0.24}, "gap_eV": {"r²SCAN+rVV10": 0.04, "HSE06-D3(BJ)": 0.14}, "band_edges_from_the_vacuum_eV": {"HSE06-D3(BJ)": {"highest_filled": -4.44, "lowest_empty": -4.3}}, "dipole_e_Å": -2.13, "positions_Å": "C66 3.76 1.24 14.94; C70 3.76 3.79 14.94; N86 3.75 2.52 14.03; C102 2.51 2.52 13.14; C103 5.04 2.52 13.15"}, {"state": "N in the ninth atomic layer", "formula": "C₂₂₃H₁₆N", "forms_relaxed_by_dft": 2, "bonded_neighbours_Å": {"N134": "C118 1.55, C150 1.55, C154 1.55, C119 1.58"}, "bader_charges_e": {"N134": -0.9}, "moments_muB": {"cell": 1.0, "C4": 0.24, "C5": 0.24, "C13": 0.24, "C12": 0.24}, "gap_eV": {"r²SCAN+rVV10": 0.01, "HSE06-D3(BJ)": 0.0}, "dipole_e_Å": -1.82, "positions_Å": "C118 2.50 3.77 12.27; C119 5.05 3.77 12.27; N134 3.76 3.77 11.37; C150 3.76 2.50 10.47; C154 3.76 5.04 10.47"}]}, "notes_on_the_results": {"doubts": ["In at least one state a carrier lies partly on the slab's held underside, so the energies may differ from a thick crystal's.", "As DFT relaxed the state “N in the third atomic layer (under a dimer row)”, C22–N39 parted.", "As DFT relaxed the state “N in the ninth atomic layer”, C119–N134 formed.", "The slab is bonded otherwise in the state “N in the third atomic layer (under a dimer row)” than in “N in the ninth atomic layer” (C22–N39 parted), so the energy between them includes that rebuilding.", "In the deep reference the dopant's carrier lies mostly on atoms of the surface. So that is no neutral dopant in the bulk, and each value depends on the reference's depth, through the two charges' attraction.", "The program warned of the electronic state or energy of the state “N in the second atomic layer” (unconfirmed state).", "The program warned of the electronic state or energy of the state “N in the third atomic layer (between the dimer rows)” (unconfirmed state).", "The single point of the state “N in the third atomic layer (under a dimer row)” has a force of 0.11 eV/Å, where the run that made its structure had 0.03.", "The program warned of the electronic state or energy of the state “N in the third atomic layer (under a dimer row)” (unconfirmed state).", "The program warned of the electronic state or energy of the state “N in the fourth atomic layer (between the dimer rows)” (unconfirmed state).", "The program warned of the electronic state or energy of the state “N in the fourth atomic layer (under a dimer row)” (unconfirmed state).", "The program warned of the electronic state or energy of the state “N in the ninth atomic layer” (density in vacuum)."]}, "run_times": ["r²SCAN+rVV10 relaxation in our DFT code, with the learned potential PET-MAD choosing the steps, 15 runs (240 atoms): 988 to 4,970 s each on 16 vCPUs (AMD EPYC, Intel Xeon).", "r²SCAN+rVV10 single point in our DFT code, with a search for lower electronic states, 15 runs (240 atoms): 404 to 5,581 s each on 16 vCPUs (AMD EPYC, Intel Xeon, Intel Xeon 6975P-C).", "rev-vdW-DF2 single point in our DFT code, with a search for lower electronic states, 8 runs (240 atoms): 251 to 1,456 s each on 16 vCPUs (AMD EPYC, Intel Xeon).", "RPBE single point in our DFT code, with a search for lower electronic states, 8 runs (240 atoms): 113 to 890 s each on 16 vCPUs (AMD EPYC, Intel Xeon).", "HSE06-D3(BJ) single point in our DFT code, with a search for lower electronic states, 4 runs (240 atoms): 907 to 2,976 s each on 32 vCPUs (AMD EPYC, Intel Xeon).", "ωB97M-V single point in our DFT code, with a search for lower electronic states, 2 runs (240 atoms): 86 to 95 s each on one H100.", "HSE06-D3(BJ) single point in our DFT code, with a search for lower electronic states, 4 runs (240 atoms): 49 to 406 s each on one H100."]}